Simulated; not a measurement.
{"formula": "Sc4NBrCl4", "space_group": "C2/m", "property": "relaxed structure and formation energy", "method": {"name": "r²SCAN", "program": "dft", "known_error": "On oxides and halides in our tests, it missed measured formation enthalpies by 0.07 eV per atom and volumes by 1% on average. Its competing phases and elements may have used any of our builds. Put on one zero, their energies agreed within 0.13 meV per atom in nine of ten, but about one magnetic run in fifty ended in another state."}, "notes": ["A learned potential took the relaxation's first steps, and DFT finished it. No distortion of lower symmetry was looked for, except any that an order of spins or orbitals brings, so the crystal may be unstable against one.", "The hull is built from a list of measured and predicted phases of these elements, in the same method. Most of those were relaxed by a learned potential and then loosely by DFT, which in a few left the potential's cell as it was.", "In our tests the cohesive energies of 22 transition metals missed by 0.4 eV per atom on average, and a compound carries its elements' errors in proportion.", "A label such as Sc1 counts that element's sites, in the structure's order.", "Our list of phases has no other structure of this formula, so none was compared."], "caution": "Some of these results are doubtful; see the notes after them.", "values": {"formation_energy_eV_per_atom": -2.052, "energy_above_hull_meV_per_atom": 30, "cohesive_energy_eV_per_atom": 4.79, "band_gap_eV": 0.0, "states_at_fermi_level_per_eV_per_atom": 0.07, "unenhanced_sommerfeld_coefficient_mJ_per_K2_per_mol_of_atoms": 0.16, "density_g_per_cm3": 3.45, "volume_Å3_per_atom": 20.02, "magnetic_order": "none", "dimensions_of_bonding": 3, "is_polar": false, "nearest_neighbours_Å": {"Sc–N": 2.14, "Sc–Cl": 2.54, "Sc–Br": 2.87}, "neighbours": {"Sc1": "1 N at 2.14 Å, 5 Cl (2 at 2.54, 2 at 2.58 and 1 at 2.95 Å) and 4 Sc (2 at 3.11 and 2 at 3.13 Å) [ScNCl₅ octahedron, uneven bonds, angles 79 to 100°]", "Sc2": "2 N at 2.27 Å (100° apart), 2 Cl at 2.57 and 2.63 Å, 2 Br at 2.87 Å and 5 Sc (1 at 2.90, 2 at 3.11 and 2 at 3.13 Å) [ScN₂Cl₂Br₂ octahedron, angles 75 to 100°]", "N": "6 Sc (2 at 2.14 and 4 at 2.27 Å)", "Br": "4 Sc at 2.87 Å", "Cl1": "4 Sc (2 at 2.58, 1 at 2.63 and 1 at 2.95 Å)", "Cl2": "3 Sc (2 at 2.54 and 1 at 2.57 Å)"}, "lowest_mixture_of_other_formulas": [{"formula": "Sc2NCl2", "space_group": "P-3m1", "share_of_atoms": 0.5, "formation_energy_eV_per_atom": -2.262, "structure_is_from": "the Materials Project"}, {"formula": "Sc2Cl3", "space_group": "Pbam", "share_of_atoms": 0.25, "formation_energy_eV_per_atom": -2.037, "structure_is_from": "our own calculations"}, {"formula": "Sc2Br2Cl", "space_group": "C2/m", "share_of_atoms": 0.25, "formation_energy_eV_per_atom": -1.765, "structure_is_from": "OQMD"}], "energy_above_that_mixture_meV_per_atom": 30}, "structure": {"cell": {"a": 15.857, "b": 3.482, "c": 7.466, "beta": 103.8}, "sites": [["Sc", "4i", 0.1392, 0, 0.0726], ["Sc", "4i", 0.5001, 0, 0.1944], ["N", "2a", 0, 0, 0], ["Br", "2c", 0, 0, 0.5], ["Cl", "4i", 0.331, 0, 0.1606], ["Cl", "4i", 0.3348, 0, 0.672]], "relaxed_in": "r²SCAN", "before_relaxation": {"source": "a calculated one from the Open Quantum Materials Database", "space_group": "C2/m", "cell": {"a": 16.135, "b": 3.487, "c": 7.522, "beta": 103.59}, "sites": [["Sc", "4i", 0.1368, 0, 0.0714], ["Sc", "4i", 0.4998, 0, 0.1942], ["N", "2a", 0, 0, 0], ["Br", "2c", 0, 0, 0.5], ["Cl", "4i", 0.3329, 0, 0.1587], ["Cl", "4i", 0.3372, 0, 0.6745]]}}, "notes_on_the_results": {"notes": ["The states at the Fermi level are averaged over about 0.1 eV. Its bands overlap so little that this average may be what gives it most of them, so they and the Sommerfeld coefficient are only rough.", "Through its 1 N and 5 Cl, Sc1 shares edges with 8 Sc, and corners with 2 Sc (Sc–N/Cl–Sc 173 to 180°). Through its 2 N, 2 Br and 2 Cl, Sc2 shares edges with 8 Sc, and corners with 5 Sc (Sc–N/Cl/Br–Sc 173 to 180°).", "The formation energy is relative to hcp Sc (ferromagnetic in r²SCAN, unlike the real metal; the moments lower that metal by about 40 meV per Sc atom), N₂ molecules, solid Br₂ and Cl₂ molecules.", "No lower state came from starting with parallel spins.", "It has no gap, as the valence and conduction bands overlap, by at least 0.06 eV.", "Its bands, in r²SCAN, touch or overlap only slightly, and that functional can close a real gap."]}, "run_times": {"relaxation_and_ground_state": ["The learned potential PET-MAD, first guess at the structure, which DFT may not use (10 atoms): 13 s on 4 vCPUs (AMD EPYC).", "r²SCAN single point, 4 runs (10 atoms): from 12 s (96 k-points, light settings) to 18 s (96 k-points, spin-polarised, light settings) on 4 vCPUs (Intel Xeon), summing to 63 s.", "r²SCAN single point (10 atoms, 525 k-points): 9 s on 16 vCPUs (Intel Xeon).", "r²SCAN relaxation, 2 runs (10 atoms): 6 s (192 k-points, 2 steps) and 9 s (96 k-points, 5 steps) on 16 vCPUs (Intel Xeon).", "r²SCAN single point with band energies (10 atoms, 135 k-points, bands at 180 k-points): 13 s on 16 vCPUs (Intel Xeon).", "r²SCAN single point with band energies, 2 runs (10 atoms, 135 k-points): 15 s (bands at 14 k-points) and 20 s (bands at 46 k-points) on 4 vCPUs (Intel Xeon).", "Together these used 17 vCPU-minutes."]}}